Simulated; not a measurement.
{"formula": "Hf3SnB", "space_group": "Cmcm", "property": "relaxed structure and formation energy", "method": {"name": "r²SCAN", "program": "dft", "known_error": "On alloys and other crystals with few anions or none in our tests, it missed measured formation enthalpies by 0.05 eV per atom and volumes by 1.5% on average. Its competing phases and elements may have used any of our builds. Put on one zero, their energies agreed within 0.13 meV per atom in nine of ten, but about one magnetic run in fifty ended in another state."}, "notes": ["A learned potential took the relaxation's first steps, and DFT finished it. No distortion of lower symmetry was looked for, except any that an order of spins or orbitals brings, so the crystal may be unstable against one.", "The values with spin–orbit coupling rest on a further run, with no atom moved. All the others leave it out.", "The hull is built from a list of measured and predicted phases of these elements, in the same method. Most of those were relaxed by a learned potential and then loosely by DFT, which in a few left the potential's cell as it was.", "In our tests the cohesive energies of 22 transition metals missed by 0.4 eV per atom on average, and a compound carries its elements' errors in proportion.", "The states at the Fermi level are averaged over about 0.1 eV.", "A label such as Hf1 counts that element's sites, in the structure's order.", "Our list of phases has no other structure of this formula, so none was compared.", "r²SCAN puts grey tin, the reference for Sn, about 0.1 eV per atom too far below white tin, the metal (against the real difference in Mehl et al., arXiv:2010.07168). So a metal's formation energy can be about 0.1 eV too high for each Sn atom, as our fit to measured intermetallics also finds, with a wide scatter. That changes its energy above the hull only where elemental Sn is a competing phase."], "values": {"formation_energy_eV_per_atom": -0.569, "energy_above_hull_meV_per_atom": 0, "cohesive_energy_eV_per_atom": 6.28, "band_gap_eV": 0.0, "states_at_fermi_level_per_eV_per_atom": 0.45, "unenhanced_sommerfeld_coefficient_mJ_per_K2_per_mol_of_atoms": 1.05, "density_g_per_cm3": 11.63, "volume_Å3_per_atom": 18.98, "magnetic_order": "none", "formation_energy_with_spin_orbit_eV_per_atom": -0.572, "band_gap_with_spin_orbit_eV": 0.0, "states_at_fermi_level_with_spin_orbit_per_eV_per_atom": 0.45, "dimensions_of_bonding": 3, "is_polar": false, "nearest_neighbours_Å": {"Hf–B": 2.34, "Hf–Sn": 2.98}, "neighbours": {"Hf1": "2 B at 2.36 Å (159° apart), 3 Sn (2 at 3.05 and 1 at 3.35 Å) and 10 Hf (4 at 3.26, 4 at 3.38 and 2 at 3.50 Å)", "Hf2": "2 B at 2.34 Å (97° apart), 3 Sn (2 at 2.98 and 1 at 3.03 Å) and 9 Hf at 3.10 to 3.50 Å", "Sn": "9 Hf at 2.98 to 3.35 Å and 2 Sn at 3.50 Å", "B": "6 Hf (4 at 2.34 and 2 at 2.36 Å) [BHf₆ octahedron, angles 83 to 97°]"}, "lowest_mixture_of_other_formulas": [{"formula": "Hf5Sn3B", "space_group": "P6_3/mcm", "share_of_atoms": 0.6, "formation_energy_eV_per_atom": -0.59, "structure_is_by_analogy": true}, {"formula": "HfB2", "space_group": "P6/mmm", "share_of_atoms": 0.2, "formation_energy_eV_per_atom": -1.07, "structure_is_from": "the Materials Project"}, {"formula": "Hf", "share_of_atoms": 0.2}], "energy_above_that_mixture_meV_per_atom": -1}, "structure": {"cell": {"a": 3.498, "b": 11.694, "c": 9.281}, "sites": [["Hf", "4c", 0, 0.0363, 0.25], ["Hf", "8f", 0, 0.3711, 0.039], ["Sn", "4c", 0, 0.7502, 0.25], ["B", "4a", 0, 0, 0]], "relaxed_in": "r²SCAN", "before_relaxation": {"source": "a calculated one from the Open Quantum Materials Database", "space_group": "Cmcm", "cell": {"a": 3.501, "b": 11.742, "c": 9.315}, "sites": [["Hf", "4c", 0, 0.0355, 0.25], ["Hf", "8f", 0, 0.3712, 0.0388], ["Sn", "4c", 0, 0.7497, 0.25], ["B", "4a", 0, 0, 0]]}}, "notes_on_the_results": {"notes": ["The formation energy is relative to hcp Hf, grey Sn and α-rhombohedral B.", "No lower state came from starting with parallel spins."]}, "run_times": {"relaxation_and_ground_state": ["The learned potential PET-MAD, first guess at the structure, which DFT may not use (10 atoms): 10 s on 4 vCPUs (AMD EPYC).", "r²SCAN single point, 5 runs (10 atoms): from 12 s (160 k-points, light settings) to 29 s (450 k-points) on 4 vCPUs (AMD EPYC), summing to 1.7 min.", "r²SCAN relaxation (10 atoms, 192 k-points, 6 steps): 16 s on 16 vCPUs (AMD EPYC).", "r²SCAN single point with band energies (10 atoms, 288 k-points, bands at 242 k-points): 17 s on 16 vCPUs (AMD EPYC).", "r²SCAN single point with density of states (10 atoms, 96 k-points, 768-point k-mesh for the density of states): 12 s on 16 vCPUs (AMD EPYC).", "r²SCAN+SOC single point with density of states (10 atoms, 96 k-points, 768-point k-mesh for the density of states): 44 s on 16 vCPUs (AMD EPYC).", "Together these used 31 vCPU-minutes."]}}